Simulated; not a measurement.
{"formula": "ScRh4Sn2", "space_group": "R-3m", "property": "plasma frequency and Fermi velocity", "method": {"name": "r²SCAN", "program": "The DFT code and BoltzTraP2 26.3.1", "known_error": "In our tests on 28 metals, its plasma frequencies missed the measured ones by 13% in the median and were mostly too high, most of all in the magnets Fe and FeSn, at 1.7 and 2.6 times the measured."}, "notes": ["BoltzTraP2 interpolated the bands from 169 irreducible k-points. The sums over the Fermi surface are at 300 K, without spin–orbit coupling. The plasma frequency is Drude's, unscreened. All electrons are taken to have one mean free path λ, which isn't calculated. Correlations that make electrons heavier are left out."], "structure": {"cell": {"a": 4.399, "c": 21.653}, "sites": [["Sc", "3a", 0, 0, 0], ["Rh", "6c", 0, 0, 0.1243], ["Rh", "6c", 0, 0, 0.375], ["Sn", "6c", 0, 0, 0.2453]], "relaxed_in": "r²SCAN", "starting_structure": "a calculated one from the Alexandria database"}, "values": {"plasma_frequency_eV": 3.41, "rms_fermi_velocity_1e5_m_per_s": 5.35, "resistivity_times_mean_free_path_1e-16_ohm_m2": 24.4, "lowest_plasma_frequency_eV": 2.86, "highest_plasma_frequency_eV": 3.66, "resistivity_times_mean_free_path_along_best_axis_1e-16_ohm_m2": 21.8, "resistivity_times_mean_free_path_along_worst_axis_1e-16_ohm_m2": 32.2}, "ground_state": {"method": "r²SCAN", "program": "dft", "energy_above_hull_meV_per_atom": 61, "magnetic_order": "none"}, "notes_on_the_results": {"notes": ["The plasma frequency is 3.66 eV in the ab plane and 2.86 along c, with a root mean square of 3.41. On their own k-mesh, these sums have 0.27 states per eV and atom at the Fermi level.", "The resistivity times λ is 21.8 × 10⁻¹⁶ Ω m² in the ab plane and 32.2 along c, with a harmonic mean of 24.4."]}, "run_times": {"this_property": ["r²SCAN single point with band energies, 2 runs (7 atoms, 392 k-points): 15 s (bands at 169 k-points) and 19 s (bands at 88 k-points) on 4 vCPUs (Intel Xeon).", "r²SCAN single point with band energies (7 atoms, 392 k-points, bands at 320 k-points): 11 s on 16 vCPUs (Intel Xeon).", "BoltzTraP2, band interpolation and Boltzmann transport, 2 runs (7 atoms, 4 bands): 4 s (88 irreducible k-points) and 4 s (169 irreducible k-points) on 4 vCPUs (Intel Xeon).", "Together these used 5.7 vCPU-minutes."]}}